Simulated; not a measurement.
{"property": "formation energy and charge levels of a defect in a 2D semiconductor or insulator", "host": "monolayer WSe₂ (2H)", "formula": "WSe2", "defect": "O on a site of Se beside O on a site of Se across the layer", "symbol": "O_Se–O_Se(across)", "series": ["Atoms on a site of Se, beside another of the same across the layer, in monolayer WSe₂, with what is put in changing", "Monolayers with O on the site of an anion beside O on the site of an anion across the layer, with the host changing"], "method": "Plane-wave PAW DFT in our DFT code, on a free-standing monolayer that repeats only in its plane, with no symmetry and no vibrations. r²SCAN+rVV10 made 55 rough relaxations in a cell of 48 sites at one k-point, from different sites, remade bonds, random moves and net spins, and from the lowest neutral shapes among 120 relaxations in the learned potential PET-MAD and in another. r²SCAN+rVV10 relaxed the lowest few at each charge in the main cell of 108 sites at Γ, and HSE06, which has no dispersion here, relaxed the lowest few of those, and each charge's shape at the next. r²SCAN+rVV10 also tried HSE06's lowest. rev-vdW-DF2 relaxed only r²SCAN+rVV10's lowest, or failing that HSE06's. Each of these three functionals has its own lattice, which is held. Forces were brought under 0.025 eV/Å. The charges from −2 to +2 were tried. The screened hybrid is a single point on HSE06's structure. It is r²SCAN with a share of exact exchange that follows the sheet's calculated screening, from 6% at short range to 100% at long range. Spin–orbit coupling is only in the values that name it, which are single points with any moment along the normal. Each listed charge's lowest state in the main cell was tested by our DFT code's search for lower electronic states. A charged cell is corrected to a lone defect by our own form of the dielectric-slab correction (after Komsa and others, Phys. Rev. X 4, 031044), with r²SCAN+rVV10's static polarisabilities and the far atoms' potentials.", "lab_check_and_known_error": "This kind missed its lab check for levels, sites and ionisation energies, and passed it for the type of doping. The levels were measured by tunnelling in Mo and W dichalcogenides on substrates, while these sheets are free, and are themselves uncertain by 0.1 to 0.35 eV. With spin–orbit shifts added, HSE06's one-electron levels missed 21 measured depths by 0.30 eV on average (14% of the gap, against a mark of 10%), mostly by being shallower, and ordered 87% of clearly different pairs rightly. Its charge transition levels missed 12 by 0.29 eV (15%), the screened hybrid's by 0.27 (14%), and both ordered only 55% rightly. HSE06 had the measured type of doping in 24 of 26 cases, and the site, shape or spin in 10 of 14, some of them measured on thicker crystals, and two hosts' ionisation energies missed by 3% on average. Before doubtful measurements were set aside those were 25 of 29, 10 of 15 and, for three hosts, 6%. No formation energy was checked against a measurement. In r²SCAN+rVV10, and mostly in Mo and W dichalcogenides, a cell about twice as large moved formation energies and levels by 0.02 eV on average (under 1% of the mean energy or gap), though a shallow carrier's can move by 0.2. In that functional VASP repeated 49 formation energies to 0.02 eV on average (0.7% of their mean size), and 99 levels to under 0.01 eV (0.3% of the gap). In 59 cases from across this kind, a search with three times the starts found an HSE06 state that was over 0.1 eV lower (4% of a typical gap) at 10 of 195 charges, by up to 0.85 eV, though at none in a Mo or W dichalcogenide.", "definitions": "A defect counts as named while its guests stay near their sites and no other atom leaves its own by most of a bond. Other defects of the same atoms, such as swaps, weren't searched in full. Charge transition levels are thermodynamic, between the lowest shapes and spins found at each charge, and include the weakly screened energy of charging a sheet in vacuum. Of the band gaps, only the screened hybrid's and G₀W₀'s have that energy too, so a level just beyond another method's edge (a negative depth) can be inside a free sheet's gap. The screened hybrid's depths can be a few tenths of an eV too large, as its gap is mostly wider than G₀W₀'s and lacks spin–orbit coupling. A substrate or a dielectric would narrow the gap, and make donors and acceptors shallower. A carrier spreads over the cell if its mean weight on the outer half of the atoms is over 60% of that on all. A charge that is only such a carrier isn't counted, and a method that doesn't hold a charge has no value for its levels. A defect that is positive at mid-gap acts as a donor, and one that is negative as an acceptor, while a neutral one may still be a deep trap. There two charges are given where a level lies within 0.1 eV, and a neutral defect's spread carrier counts as given up. The screening length is 2π times the in-plane polarisability. One-electron levels are Kohn–Sham eigenvalues above that method's valence band, aligned by the far atoms with no charge correction. They're among the ten bands on either side of the last filled one, less those that spread over the cell. Without spin or spin–orbit coupling each holds two electrons. HSE06's solid reservoirs have r²SCAN+rVV10's cells, which are scaled to its own minimum unless they hold layers, chains or molecules. In a limit that is rich in one of the host's elements, the monolayer sets the other's, and no further compound is considered. A method in which the monolayer is unstable against its elements has no such limits. Heights count from the bent sheet, and nearest atoms are in Å from the defect's middle, with z along the normal. Moments are Hirshfeld's. A small v is a vacancy.", "notes": ["At the charge +2, r²SCAN+rVV10 didn't hold a further hole at the defect.", "At the charge +1, r²SCAN+rVV10 didn't hold a further hole at the defect.", "At the charge -1, HSE06 didn't hold a further electron at the defect.", "At the charge -2, r²SCAN+rVV10 didn't hold a further electron at the defect."], "host_values": {"lattice_constants_Å": {"HSE06": [3.287], "r²SCAN+rVV10": [3.299], "rev-vdW-DF2": [3.304]}, "bonds_in_HSE06_Å": {"W–Se": [2.52]}, "band_gap_eV": {"HSE06": 2.08, "screened hybrid": 2.58, "r²SCAN+rVV10": 1.7, "rev-vdW-DF2": 1.6, "r²SCAN+rVV10 with spin–orbit coupling": 1.41, "G₀W₀ from r²SCAN, on HSE06's structure": 2.35}, "valence_band_from_the_vacuum_eV": {"HSE06": -5.47, "screened hybrid": -5.77, "r²SCAN+rVV10": -5.34, "rev-vdW-DF2": -5.31, "r²SCAN+rVV10 with spin–orbit coupling": -5.09}, "static_screening_length_in_r²SCAN+rVV10_Å": 44.1, "formation_energy_eV_per_formula_unit": {"HSE06": -1.94, "r²SCAN+rVV10": -1.62, "rev-vdW-DF2": -1.48}}, "formation_energy_when_neutral_eV": {"from O₂ gas and solid Se (P3_121)": {"HSE06": -2.97, "r²SCAN+rVV10": -3.75, "rev-vdW-DF2": -3.86}, "on the two limits": "They are lower bounds, since a guest's own compounds with the host's elements may form first, which can raise them by several eV.", "W-rich, with O from O₂ gas": {"HSE06": -4.92, "r²SCAN+rVV10": -5.37, "rev-vdW-DF2": -5.34}, "Se-rich, with O from O₂ gas": {"HSE06": -2.97, "r²SCAN+rVV10": -3.75, "rev-vdW-DF2": -3.86}}, "energy_to_part_it_into_its_two_neutral_defects_eV": {"HSE06": 0.25, "r²SCAN+rVV10": 0.22, "rev-vdW-DF2": 0.18}, "charge_with_the_Fermi_level_at_mid_gap": {"HSE06": "0", "screened hybrid": "0", "r²SCAN+rVV10": "0", "rev-vdW-DF2": "0"}, "charges_stable_within_the_gap": {"HSE06": [0], "screened hybrid": [0]}, "charge_transition_levels": [], "agreement_of_the_methods": "HSE06, r²SCAN+rVV10 and rev-vdW-DF2 agree on the sign of the formation energy from the elements, and span 0.89 eV, or 23% of the largest. HSE06, screened hybrid, r²SCAN+rVV10 and rev-vdW-DF2 agree on its charge at mid-gap.", "states": [{"charge": 0, "method": "HSE06", "net_spin_μB": 0, "structure": "One O lies 0.50 Å inwards from a site of Se, with 3 W at 2.06 Å. One O lies 0.50 Å inwards from a site of Se, with 3 W at 2.06 Å. The two sites are 3.32 Å apart, one above the other. The O and the other O are 2.32 Å apart.", "Bader_charges_e": ["O -1.14", "O -1.14"], "one_electron_levels_in_the_gap_eV": {"HSE06": [], "r²SCAN+rVV10 with spin–orbit coupling": []}, "nearest_atoms": ["O 0.00 0.00 1.16", "O 0.00 0.00 -1.16", "W -1.47 0.85 0.00", "W 0.00 -1.70 0.00", "W 1.47 0.85 0.00", "Se 1.61 2.76 -1.66", "Se -1.61 2.76 -1.65", "Se 1.58 -2.78 -1.65", "Se -3.20 0.02 -1.65", "Se -1.58 -2.78 1.66", "Se -1.58 -2.78 -1.65", "Se -1.61 2.76 1.66", "Se 1.59 -2.78 1.66", "Se 3.20 0.01 -1.66", "Se 1.61 2.76 1.65", "Se -3.20 0.02 1.66", "Se 3.20 0.02 1.65"]}], "run_times": ["r²SCAN+rVV10 single point in our DFT code (48 atoms): 18 s on 4 vCPUs (AMD EPYC).", "r²SCAN+rVV10 rough relaxations of the search, up to eight in turn, in our DFT code, 15 runs (48 atoms): 29 to 2,448 s each on 4 vCPUs (AMD EPYC, Intel Xeon).", "relaxations with a learned potential, and not DFT (48 atoms): 9 s on one shared H100.", "relaxations with the learned potential PET-MAD, and not DFT (48 atoms): 80 s on 16 vCPUs (Intel Xeon).", "r²SCAN+rVV10 single point in our DFT code, 3 runs (108 atoms): 47 to 168 s each on 16 vCPUs (AMD EPYC, Intel Xeon).", "r²SCAN+rVV10 relaxation in our DFT code, 7 runs (108 atoms): 76 to 344 s each on 16 vCPUs (AMD EPYC, Intel Xeon).", "HSE06 single point in our DFT code (108 atoms): 17 s on one H200.", "HSE06 relaxation in our DFT code (108 atoms): 374 s on 16 vCPUs (Intel Xeon 6975P-C).", "HSE06 relaxation in our DFT code (108 atoms): 40 s on one H100.", "HSE06 search for a lower electronic state in our DFT code (108 atoms): 70 s on one H100.", "r²SCAN+rVV10 search for a lower electronic state in our DFT code (108 atoms): 1,096 s on 16 vCPUs (AMD EPYC 9755).", "screened hybrid single point in our DFT code (108 atoms): 36 s on one H200.", "screened hybrid single point with a search for a lower electronic state in our DFT code (108 atoms): 56 s on one H100.", "rev-vdW-DF2 single point in our DFT code (108 atoms): 42 s on 16 vCPUs (AMD EPYC).", "rev-vdW-DF2 relaxation with a search for a lower electronic state in our DFT code (108 atoms): 167 s on 16 vCPUs (Intel Xeon).", "r²SCAN+rVV10 spin–orbit single point in our DFT code (108 atoms): 15 s on one H200.", "r²SCAN+rVV10 spin–orbit single point with a search for a lower electronic state in our DFT code (108 atoms): 28 s on one H100."]}